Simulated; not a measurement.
{"molecule": "ZnCl(NEt2)", "what": "The cross section and rate for the ionisation of chloro(diethylamido)zinc by electrons, with its polarisability, in the gas", "formula": "C4H10ClNZn", "ligands": {"NEt2": "diethylamido"}, "about": "Each species is calculated as one molecule in vacuum, in its lowest form found. Molecules are chosen to fill series, and some have never been made.", "series": ["The ions of MCl(NEt2), in the gas", "The ions of Zn(NEt2)X, in the gas", "The ions of ZnClX, in the gas", "The ions of ZnCl₂₋ₙ(NEt2)ₙ, in the gas"], "method": {"structure": "The lowest form found of the neutral, a singlet, from starts that the learned potential OrbMol-v2 proposed. It was relaxed in ωB97X-D3(BJ), in PySCF.", "cross_section": "The binary-encounter-Bethe (BEB) model of Kim and Rudd (Phys. Rev. A 50, 3954), a formula with no fitted constant, on the binding and kinetic energies of Hartree–Fock orbitals from PySCF 2.15.1. Those are in def2-TZVP. The level with the largest share (99%) of the orbital that ωB97X-D3(BJ)'s ion lacks is moved to ωB97M-V's vertical ionisation energy, as is any that lies above that, and the others keep Hartree–Fock's energies, which are often too deep. The rates depend strongly on those levels, so they're rougher than the peak. It's the total over all the ions that a collision gives, but leaves out excitation followed by autoionisation. Orbitals of like energies are listed together. Atoms beyond Ne have that basis uncontracted, and SBKJC core potentials, after Huo and Kim (Chem. Phys. Lett. 319, 576). Ionisation from those cores is left out.", "on_G₀W₀'s_levels": "The same sum, on ωB97X-D3(BJ)'s orbitals in that basis, with their binding energies from PySCF's G₀W₀ (density-fitted, by analytic continuation), and with no level moved. Each estimates a band of the photoelectron spectrum, without spin–orbit coupling, though beyond about 20 eV a real band often breaks up into satellites. Levels that DFT puts deeper than 40 eV only keep DFT's energies, and are marked so. A level's make-up is Löwdin's, in the free atoms' orbitals.", "dipole_and_polarisability": "ωB97M-V without its VV10 term, in PySCF, with all electrons in x2c-TZVPPall and diffuse functions. The polarisability is the electronic part alone, from the dipole in small static fields."}, "checks_against_measurements": ["On 13 measured peak cross sections of main-group molecules (etchants, CO2 and halides of Si, Ga, Ge and Sn), BEB on Hartree–Fock's levels is off by a mean of 1.54 Å² (20.6%), and it misses the limits that were set beforehand (20% in values, 50% in their differences, and 85% of those with the right sign). Its mean signed error is -9.8%, and its largest is 3.71 Å². Its differences between related molecules are 38% off, and 10 of the 11 that are clearly not zero have the right sign. On those 13, BEB on G₀W₀'s levels is off by 22.7%, and misses the limits too. On 7 more (alcohols, oxides of nitrogen and C2H2), which are too few to judge, the two are off by 12.5% and 20.6%, or 16.1% and 19.5% with a rough value for SiMe4.", "The rates, and the cross sections away from the peak, aren't checked.", "On 240 measured photoelectron bands up to 20 eV, of 50 small closed-shell molecules with no metal (matched in order), G₀W₀ is off by a mean of 0.24 eV (1.6%) and at most 1.0 eV, which passes the limit of 3% that was set beforehand. On 58 measured first bands of closed shells, many with heavy atoms, G₀W₀ is off by a mean of 0.15 eV (1.3%) and at most 0.5 eV, which passes the limit of 3% that was set beforehand. Radicals' aren't checked.", "On 16 measured polarisabilities (of hydrides, halides, three metallocenes and OsO4), ωB97M-V is off by a mean of 0.31 Å³ (3.6%), which passes the limit of 6% that was set beforehand, as do its trends. It had no case like this one, so this counts as unchecked."], "vertical_ionisation_energy_eV": {"ωB97M-V": 7.89, "PBE0-D3(BJ)": 7.74, "r²SCAN-D4": 7.67, "B2GP-PLYP-D3(BJ)": 7.91}, "Hartree–Fock_orbitals_[binding_eV,kinetic_eV,electrons]": [[9.1, 43.9, 2, "moved to the ionisation energy"], [12.0, 25.6, 4], [12.2, 39.9, 2], [13.2, 29.0, 2], [13.3, 40.5, 2], [13.5, 34.7, 2], [14.2, 29.8, 4], [14.9, 32.9, 2], [15.9, 35.0, 2], [16.5, 24.9, 2], [17.3, 34.5, 2], [17.5, 26.3, 2], [21.0, 134.2, 2], [22.3, 268.9, 2], [22.4, 300.1, 6], [22.7, 168.7, 2], [22.8, 62.4, 2], [26.3, 41.6, 2], [28.2, 36.2, 2], [28.6, 20.7, 2], [32.2, 46.5, 2], [106.9, 151.1, 6], [159.1, 79.2, 2], [305.9, 435.9, 8], [422.4, 601.9, 2]], "BEB_cross_section_Å²": {"8 eV": 0.0192, "10 eV": 0.403, "12 eV": 0.766, "15 eV": 2.41, "20 eV": 6.27, "30 eV": 12.0, "50 eV": 17.0, "70 eV": 18.2, "100 eV": 17.9, "200 eV": 14.6, "500 eV": 8.86, "1000 eV": 5.49}, "its_peak": {"eV": 78, "Å²": 18.3}, "BEB_rate_coefficient_for_Maxwellian_electrons_m³_per_s": {"kT = 2 eV": {"value": 5.5e-16, "with_the_methods'_highest_and_lowest_ionisation_energies": [5.5e-16, 6.2e-16]}, "kT = 3 eV": {"value": 3.8e-15, "with_the_methods'_highest_and_lowest_ionisation_energies": [3.8e-15, 4e-15]}, "kT = 5 eV": {"value": 2.3e-14, "with_the_methods'_highest_and_lowest_ionisation_energies": [2.3e-14, 2.4e-14]}, "kT = 10 eV": {"value": 1.2e-13, "with_the_methods'_highest_and_lowest_ionisation_energies": [1.2e-13, 1.2e-13]}}, "on_G₀W₀'s_levels": {"G₀W₀_levels_[binding_eV,kinetic_eV,electrons,make-up]": [[8.2, 47.5, 2, "72% N 2p"], [11.4, 29.3, 4, "96% Cl 3p"], [11.5, 41.2, 2, "37% N 2p, 20% C 2p"], [12.4, 41.5, 2, "70% C 2p"], [12.6, 29.8, 2, "51% C 2p, 47% H 1s"], [12.8, 50.3, 2, "59% Cl 3p, 20% Zn 4s"], [13.4, 30.8, 4, "53% C 2p, 38% H 1s"], [14.1, 36.6, 2, "52% C 2p, 32% H 1s"], [14.8, 42.8, 2, "64% C 2p"], [15.5, 26.8, 2, "64% C 2p, 31% H 1s"], [16.0, 65.8, 2, "50% C 2p"], [16.2, 40.1, 2, "57% C 2p, 24% H 1s"], [17.5, 266.1, 8, "87% Zn 3d"], [17.6, 303.5, 2, "99% Zn 3d"], [19.7, 59.5, 2, "24% C 2p, 23% H 1s"], [20.4, 39.0, 2, "39% C 2s, 33% H 1s"], [23.1, 40.8, 2, "43% C 2s, 28% H 1s"], [24.2, 18.2, 2, "91% Cl 3s"], [24.7, 37.0, 2, "57% C 2s, 25% H 1s"], [27.5, 46.8, 2, "40% N 2s, 32% C 2s"], [91.1, 150.5, 6, "100% Zn 3p", "DFT's"], [138.4, 78.8, 2, "99% Zn 3s", "DFT's"], [280.0, 435.5, 8, "99% C 1s", "DFT's"], [391.6, 601.4, 2, "100% N 1s", "DFT's"]], "BEB_cross_section_Å²": {"10 eV": 0.306, "12 eV": 0.797, "15 eV": 2.83, "20 eV": 7.09, "30 eV": 13.4, "50 eV": 18.7, "70 eV": 20.0, "100 eV": 19.7, "200 eV": 16.1, "500 eV": 9.8, "1000 eV": 6.08}, "its_peak": {"eV": 77, "Å²": 20.1}, "BEB_rate_coefficient_for_Maxwellian_electrons_m³_per_s": {"kT = 2 eV": 5.5e-16, "kT = 3 eV": 4.1e-15, "kT = 5 eV": 2.6e-14, "kT = 10 eV": 1.4e-13}, "agreement": "Its first level, at 8.16 eV, is 3% above ωB97M-V's vertical ionisation energy. Its peak is 10% above that on Hartree–Fock's levels, and its rate at kT = 3 eV is 8% above theirs."}, "in_ωB97M-V": {"dipole_moment_D": 2.64, "mean_polarisability_Å³": 14.6}, "atoms_in_ωB97X-D3(BJ)_Å": "Zn 0.000 0.000 0.000; Cl -0.296 -1.247 1.660; C 1.626 2.486 0.040; C 1.065 2.276 -1.360; N 0.256 1.079 -1.428; C -0.321 0.801 -2.725; C -1.156 -0.472 -2.700; H 0.812 2.592 0.779; H 2.264 1.635 0.341; H 2.244 3.395 0.100; H 1.904 2.220 -2.084; H 0.469 3.165 -1.651; H -0.957 1.648 -3.057; H 0.475 0.699 -3.492; H -1.598 -0.690 -3.684; H -1.988 -0.383 -1.978; H -0.539 -1.343 -2.417", "run_times": ["ωB97X-D3(BJ) relaxations of a neutral species, with its vibrations, and its single points in four functionals and with spin–orbit coupling, and its ions at that structure, its Hartree–Fock orbitals and its dipole in small fields, in PySCF (17 atoms): 705 s on 8 vCPUs (Intel Xeon).", "ωB97X-D3(BJ) single points of a neutral and its cation, with the neutral's Hartree–Fock orbitals and G0W0 levels, in PySCF (17 atoms): 139 s on 8 vCPUs (Intel Xeon)."]}